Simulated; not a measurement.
{"formula": "Li4TaNb3O12", "space_group": "R3", "property": "core-level shift in X-ray photoemission", "of": {"line": "O 1s", "reference": "IrO₂, in space group 136"}, "method": {"name": "r²SCAN without spin–orbit coupling, with a core electron taken out of one atom in a supercell of 80 atoms, and the valence electrons relaxed (ΔSCF). Our own script subtracts the reference crystal's result", "program": "VASP 6.6.1, with our DFT code and pydefect 0.10.1 for a charged supercell's images", "known_error": "In our tests on 16 lines of oxides with a gap, 11 shifts were 0.4 to 1.5 eV above the measured ones, by 1.1 on average, and the others, which were Ti's and those of the narrow-gap Bi₂O₂Se, were up to 0.8 below them."}, "notes": ["The hole leaves the supercell charged. The screening part includes a correction of +0.45 eV for its periodic images, with the electrons' permittivity of 4.7 to 4.9 that our DFT code gives in r²SCAN.", "Counted from the valence band's top, as the known error's measurements of such crystals are too, a shift tells as much of that top as of the atom's charge. Counted from the Fermi level, as most spectra are, the line would lie higher by up to that top's real distance from the conduction band. The top is r²SCAN's, whose error differs between kinds of state, so a small shift between two crystals with unlike tops may be the functional's.", "The sites of O are numbered as the structure lists them, and a value without a site is the mean over its atoms.", "A positive shift is a higher binding energy than the reference's. The initial-state part is from the level's depth in the ground state, and the screening part is positive where the hole is screened less well than in the reference. Satellites, vibrations and surfaces are left out.", "The level's depth is from the crystal's own cell, and the screening part from two runs of the supercell with the same settings, with the hole and without. There the hole's atom is a species of its own, and the others may have softer PAW files.", "The reference was calculated at its measured structure.", "The remaining notes are on the crystal's structure and ground state.", "In a wide-gap oxide of Ti, V, Nb, Ta, Mo or W, the gap in r²SCAN is typically 0 to 15% below the measured edge of absorption, by our tests."], "values": {"binding_energy_from_the_valence_band_top_eV": 527.54, "binding_energy_shift_eV": -2.46, "initial_state_part_eV": -3.84, "screening_part_eV": 1.38, "binding_energy_from_the_valence_band_top_by_site_eV": {"O1": 527.48, "O2": 527.53, "O3": 527.52, "O4": 527.63}, "binding_energy_shift_by_site_eV": {"O1": -2.52, "O2": -2.47, "O3": -2.48, "O4": -2.37}, "initial_state_part_by_site_eV": {"O1": -3.85, "O2": -3.96, "O3": -3.8, "O4": -3.75}, "screening_part_by_site_eV": {"O1": 1.33, "O2": 1.48, "O3": 1.32, "O4": 1.38}, "counted_from": "the valence band's top", "reference_counted_from": "the Fermi level"}, "structure": {"cell": {"a": 5.137, "c": 27.725}, "sites": [["Li", "3a", 0, 0, 0], ["Li", "3a", 0, 0, 0.248], ["Li", "3a", 0, 0, 0.4984], ["Li", "3a", 0, 0, 0.7486], ["Ta", "3a", 0, 0, 0.3573], ["Nb", "3a", 0, 0, 0.1076], ["Nb", "3a", 0, 0, 0.6077], ["Nb", "3a", 0, 0, 0.8577], ["O", "9b", 0.0099, 0.3783, 0.4732], ["O", "9b", 0.0105, 0.6318, 0.723], ["O", "9b", 0.0101, 0.6316, 0.2232], ["O", "9b", 0.0108, 0.3799, 0.9732]], "relaxed_in": "r²SCAN", "starting_structure": "an ordered model of a disordered alloy, made by putting other elements into a structure from the Materials Project or the Crystallography Open Database and relaxing it with the learned potential PET-OMat"}, "ground_state": {"method": "r²SCAN", "program": "our DFT code", "energy_above_hull_meV_per_atom": 1, "magnetic_order": "none"}, "run_times": {"this_property": ["Our DFT code, r²SCAN DFPT permittivity and Born charges with their ground state (20 atoms, 49 k-points, further k-points of its own for the field's response): 15 s on 16 vCPUs (AMD EPYC).", "pydefect, image-charge correction: 1 s on 4 vCPUs (Intel Xeon).", "Its runs, timed or not, include those on its reference."]}}